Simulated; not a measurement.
{"step": "CH3CH(CH3)OH* → CH3CH(CH2)OH* + H*", "covered_by": "C6H6*, 3 in the cell, or 1.7 a nm²", "abbreviations": {"C6H6": "benzene, C6H6"}, "face": "Mo(110)", "about": "Part of a network of reactions for the thermal atomic layer deposition of Mo on itself. The slab was cut from the crystal at rev-vdW-DF2's lattice (a = 3.149 Å), and is 6.7 Å thick, with its lowest 50% of atoms held. In rev-vdW-DF2's tests of this slab with Cl, CO and an adatom, a finer k-mesh than the energies' moved an energy of adsorption by up to 0.03 eV (1.5%), a wider cell (where the site was the same) by 0.02 eV (0.8%), and more held layers by 0.02 eV (0.9%), where the percentages are of those energies' mean size. ", "method": "Plane-wave PAW DFT in our DFT code. rev-vdW-DF2 made the structures and vibrations, from starts that learned potentials proposed, and r²SCAN+rVV10, optB88-vdW and RPBE are single points on those structures. optB88-vdW is close kin to rev-vdW-DF2, so their agreement shows little. RPBE has no dispersion, so it binds large fragments too weakly, to the slab and to each other. A star marks what is adsorbed. Energies are electronic, with no zero-point energy unless they say so. PET-MAD ran with D3 dispersion. The slab is Mo100, with its lowest 50 atoms held, in a cell of 1.75 nm² by 25 Å, with a dipole correction. Its k-mesh is 2×2 shifted for structures and 3×3 for energies, which are extrapolated from a Gaussian smearing of 0.2 eV. Each energy had a search for lower electronic states. rev-vdW-DF2's also tested for a magnet, and the other methods have spin only where it found one. In a bond or a structure the slab's atoms are marked (s) and the layer's (l), and z is from the slab's highest atom under the layer alone. Atoms count as bonded within 1.22 times the sum of their covalent radii plus 0.1 Å, and hollows of different stacking aren't told apart. Wavenumbers are with the slab held still, so by the reduced mass the stretch of a bond to one of its atoms is too low, by up to about half where that atom is much the lighter. The layer is held still too, so the stretch of a heavy atom's bond to one of its light atoms can be several times too low. The layer's copies are spectators, and whatever the equation names is added to them. Every structure has that same count, which stay whole on the slab but are arranged anew, and its energy is taken against the layer alone, as its own search arranged it, which needn't be the lowest way. What is added can squeeze the spectators into the rest of a small cell, which can cost more than on a wide face at this coverage. Only a metal atom that is added, bare or in a complex, may bond to spectators, and not if one of its ligands is their like. Any other bond to one counts as another species, and so as another step. Whether such a layer would form, or last at a process's temperature, isn't tested here. Each reactant and product is at its lowest found, in a cell of its own with the whole layer.", "the_layer_alone_in_rev-vdW-DF2": {"copies_by_their_bonds": {"C to 1 Mo (×3); C to 2 Mo (×2); C to 3 Mo": 3}}, "search": "The learned potential PET-MAD began 18 scans and 40 guesses with the bonds half made, tried tops in 64 further arrangements of the spectators, and refined the lowest. DFT tried 3 of its lowest paths, and a lower one may exist. Moves between sites, of the spectators too, are taken to be faster than the step.", "known_errors": ["Against 15 barriers of small molecules on Ru, Rh, Ir and NiAl, derived from measurements (three are those of functionals that match molecular beams, one of them RPBE), the mean absolute error was 0.41 eV (46% of the mean size) in rev-vdW-DF2, 0.50 (55%) in r²SCAN+rVV10, 0.35 (39%) in optB88-vdW and 0.16 (18%) in RPBE. On average rev-vdW-DF2 put the 7 from the gas 0.56 eV (77%) too low, the 5 splittings on the surface 0.29 eV (31%) too low and the 3 recombinations 0.28 eV (22%) too high. In rev-vdW-DF2, 29 differences between them of over 0.2 eV (0.87 on average) were 58% off, and 86% had the right sign. So rev-vdW-DF2 missed our pass mark (0.2 eV and 25%, with differences under 50% off and 85% right in sign). RPBE met it. Trends between faces are barely tested. No measured case had a halogen, a precursor or a large ligand, or was on Mo or a silicide.", "That check is of clean faces. Among spectators only two values were checked, water's binding among O on Ru and CO's barrier to burning among O on Rh (with 0.44 of a layer, against the measured 0.5), and the mean absolute error was 0.18 eV (20% of the mean size) in rev-vdW-DF2, 0.33 (37%) in r²SCAN+rVV10, 0.18 (21%) in optB88-vdW and 0.27 (30%) in RPBE. These are too few for a pass.", "A lower arrangement may exist. A fragment that is no step's reactant has seldom had such a start.", "Of 161 random states and tops on covered faces, a search twice as long from another seed found one lower by over 0.1 eV for 29 (18%), by 1.12 eV at most, and only a higher one for 25. It found one for 1 of the 2 that had none.", "In 14 random cases with no spin in the narrower cells, VASP's r²SCAN+rVV10 gave the saddles' heights over their two ends within 0.008 eV of this program's on average (1.0% of their mean size), and 0.04 eV at worst."], "outcome": "The top is a saddle that was converged on DFT's forces, with a negative curvature along its mode. DFT relaxations from its two sides gave the structures before and after it. Those could stop at 0.05 eV/Å, so either may be a shelf and no true minimum.", "top_above_the_reactants_eV": {"covered": {"rev-vdW-DF2": 0.95, "r²SCAN+rVV10": 1.01, "optB88-vdW": 1.01, "RPBE": 1.2, "range": "0.25 eV, 24% of their mean size (0.06 eV without RPBE)"}, "clean": {"rev-vdW-DF2": 0.69, "r²SCAN+rVV10": 0.69, "optB88-vdW": 0.77, "RPBE": 0.97}}, "top_above_the_free_molecule_eV": {"covered": {"rev-vdW-DF2": 0.11, "r²SCAN+rVV10": 0.04, "optB88-vdW": 0.09, "RPBE": 1.44, "range": "1.40 eV, 333% of their mean size (0.07 eV without RPBE)", "signs": "agree"}, "clean": {"rev-vdW-DF2": -0.34, "r²SCAN+rVV10": -0.5, "optB88-vdW": -0.31, "RPBE": 0.84}}, "rise_of_the_top_from_the_clean_face_eV": {"rev-vdW-DF2": 0.44, "r²SCAN+rVV10": 0.54, "optB88-vdW": 0.4, "RPBE": 0.6, "range": "0.20 eV, 40% of their mean size (0.14 eV without RPBE)", "signs": "agree"}, "rates": {"about": "By transition-state theory, at kT/h over the highest in free energy of the top and the two sides, with no tunnelling, diffusion or count of equivalent paths. Where two fragments meet, a constant is per site, and is to be multiplied by both coverages. The adsorbate's atoms vibrate harmonically on a rigid slab, with imaginary modes and those under 50 cm⁻¹ raised to that, which understates the entropy of what is loosely bound. They leave out the layer's own vibrations and the entropy of its arrangements. The products apart have no energy here, so no rise to them is counted.", "°C": [200, 300, 400], "forward": {"rev-vdW-DF2_zero_point_change_to_the_top_eV": -0.19, "rev-vdW-DF2_prefactor_over_the_top_at_300_°C_per_s": "1.3e+12", "log10_rate_constant_per_s": {"rev-vdW-DF2": [4.0, 5.4, 6.5], "r²SCAN+rVV10": [3.2, 4.8, 6.0], "optB88-vdW": [3.3, 4.8, 6.0], "RPBE": [1.3, 3.2, 4.6], "range": [2.7, 2.2, 1.9], "range_without_RPBE": [0.8, 0.6, 0.5]}}, "from_the_gas": {"about": "Of an ideal gas that is trapped at every collision, and then either leaves or takes this step, on 15 sites a nm². It assumes a free way to where the path begins, which may be a ready hole in the layer, so the real chance may be orders of magnitude lower.", "collisions_per_site_and_s_at_10_Pa": [10000.0, 9500.0, 8700.0], "log10_chance_per_collision_if_the_way_in_is_free": {"rev-vdW-DF2": [-4.4, -4.3, -4.3], "r²SCAN+rVV10": [-3.7, -3.8, -3.8], "optB88-vdW": [-4.2, -4.2, -4.1], "RPBE": [-18.6, -16.1, -14.3], "range": [14.9, 12.3, 10.5], "range_without_RPBE": [0.7, 0.5, 0.5]}}}, "in_rev-vdW-DF2": {"apart": {"CH3CH(CH3)OH*": "O to 2 Mo", "H*": "H to 3 Mo"}, "along_the_path": {"before": {"eV_against_the_top_on_the_structures_mesh": -0.68, "parting_C1–H3_Å": 1.11, "bonded": "O to 1 Mo"}, "top": {"eV_against_the_top_on_the_structures_mesh": 0.0, "parting_C1–H3_Å": 1.53, "bonded": "C to 1 Mo; H to 2 Mo; O to 1 Mo"}, "after": {"eV_against_the_top_on_the_structures_mesh": -0.82, "parting_C1–H3_Å": 2.69, "bonded": "C to 1 Mo; H to 3 Mo; O to 1 Mo"}}, "at_the_top": {"bonds_to_the_slab_Å": {"C1–Mo(s)": [2.42], "H3–Mo(s)": [1.83, 2.15], "O11–Mo(s)": [2.31]}, "own_bonds_Å": {"C1–C5": 1.52, "C5–C7": 1.52, "C5–O11": 1.47}, "bader_charge_e": -0.46, "bader_charges_e": {"C1": -0.22, "C5": 0.44, "C7": 0.01, "O11": -1.09}, "work_function_eV": {"the_layer_alone": 3.73, "with_it": 3.41}, "wavenumbers_cm-1": "1093i 67 93 113 151 207 233 287 351 400 434 471 561 742 788 886 927 979 1035 1106 1117 1198 1276 1330 1350 1369 1412 1432 1588 2831 2881 2899 2968 2974 3014 3388", "to_the_nearest_spectators_Å": ["O11–H(l) 2.40", "H4–H(l) 2.84", "H10–H(l) 3.33"], "structure_Å": "C1 0.00 0.00 2.40; H2 -0.21 -0.91 2.98; H3 -0.98 -0.47 1.33; H4 1.10 0.11 2.37; C5 -0.66 1.20 3.05; H6 -0.16 1.43 4.00; C7 -2.15 1.02 3.32; H8 -2.70 0.87 2.37; H9 -2.57 1.90 3.82; H10 -2.31 0.14 3.96; O11 -0.52 2.41 2.23; H12 0.41 2.73 2.25; Mo(s) 0.24 -0.16 0.00; Mo(s) -2.48 -0.14 -0.18; Mo(s) -0.66 2.45 -0.08; H(l) -2.26 4.06 2.37; H(l) 3.91 0.52 2.48; H(l) -4.57 -1.93 2.65"}}, "notes": ["Some of the clean face's values are from a cell of another width.", "In RPBE the reactant lies above the free molecule at this structure, so barriers and rates from that state mean little there."], "doubts": ["The barrier to getting through the layer from the gas has no estimate here, and may be what limits this step."], "run_times": ["a search for a fragment's layers with the learned potential PET-MAD (172 atoms): 2,164 s on 16 vCPUs (Intel Xeon).", "anneals by molecular dynamics, and relaxations with a learned potential, and not DFT (136 atoms): 90 s on one shared H100.", "relaxations with a learned potential, and not DFT (136 atoms): 2 s on one shared H100.", "rev-vdW-DF2 relaxation of a slab in our DFT code, 4 runs (136 atoms): 226 to 452 s each on 16 vCPUs (AMD EPYC).", "rev-vdW-DF2 single point on a slab in our DFT code, with a search for lower electronic states, 3 runs (136 to 148 atoms): 68 to 1,381 s each on 16 vCPUs (AMD EPYC, Intel Xeon).", "a search for a fragment's poses with the learned potential PET-MAD (112 atoms): 596 s on 16 vCPUs (AMD EPYC).", "a search for a step's saddles with the learned potential PET-MAD, 2 runs (112 to 148 atoms): 907 to 1,389 s each on 16 vCPUs (Intel Xeon).", "a search for a fragment's poses among spectators with the learned potential PET-MAD (148 atoms): 922 s on 16 vCPUs (AMD EPYC).", "rev-vdW-DF2 search for a saddle and its ends in our DFT code, with the learned potential PET-MAD choosing the steps (148 atoms): 2,808 s on 16 vCPUs (AMD EPYC).", "r²SCAN+rVV10 single point on a slab in our DFT code, with a search for lower electronic states, 2 runs (136 to 148 atoms): 278 to 547 s each on 16 vCPUs (AMD EPYC, Intel Xeon).", "optB88-vdW single point on a slab in our DFT code, with a search for lower electronic states, 2 runs (136 to 148 atoms): 112 to 137 s each on 16 vCPUs (AMD EPYC).", "RPBE single point on a slab in our DFT code, with a search for lower electronic states, 2 runs (136 to 148 atoms): 94 to 104 s each on 16 vCPUs (AMD EPYC).", "rev-vdW-DF2 force constants of an adsorbate by finite differences in our DFT code, 2 runs (148 atoms): 1,912 to 1,921 s each on 16 vCPUs (Intel Xeon)."]}